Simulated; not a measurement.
{"formula": "Ga6Al", "space_group": "P4/nbm", "property": "plasma frequency and Fermi velocity", "method": {"name": "r²SCAN", "program": "The DFT code and BoltzTraP2 26.3.1", "known_error": "In our tests on 28 metals, its plasma frequencies missed the measured ones by 13% in the median and were mostly too high, most of all in the magnets Fe and FeSn, at 1.7 and 2.6 times the measured."}, "notes": ["BoltzTraP2 interpolated the bands from 1296 irreducible k-points. The sums over the Fermi surface are at 300 K, without spin–orbit coupling. The plasma frequency is Drude's, unscreened. All electrons are taken to have one mean free path λ, which isn't calculated. Correlations that make electrons heavier are left out."], "caution": "The crystal's structure or ground state is in some doubt; see the notes after the results.", "values": {"plasma_frequency_eV": 6.49, "rms_fermi_velocity_1e5_m_per_s": 9.16, "resistivity_times_mean_free_path_1e-16_ohm_m2": 11.4, "lowest_plasma_frequency_eV": 6.36, "highest_plasma_frequency_eV": 6.55, "resistivity_times_mean_free_path_along_best_axis_1e-16_ohm_m2": 11.2, "resistivity_times_mean_free_path_along_worst_axis_1e-16_ohm_m2": 11.5}, "structure": {"origin_choice": 2, "cell": {"a": 6.248, "c": 6.797}, "sites": [["Ga", "4g", 0.25, 0.25, 0.179], ["Ga", "8m", 0.0902, 0.9098, 0.3464], ["Al", "2c", 0.75, 0.25, 0]], "relaxed_in": "r²SCAN", "starting_structure": "a calculated one from the Alexandria database"}, "ground_state": {"method": "r²SCAN", "program": "dft", "energy_above_hull_meV_per_atom": 148, "magnetic_order": "none"}, "notes_on_the_results": {"notes": ["The plasma frequency is 6.55 eV in the ab plane and 6.36 along c, with a root mean square of 6.49. On their own k-mesh, these sums have 0.36 states per eV and atom at the Fermi level.", "The resistivity times λ is 11.5 × 10⁻¹⁶ Ω m² in the ab plane and 11.2 along c, with a harmonic mean of 11.4.", "The remaining notes are on the crystal's structure and ground state.", "The crystal's relaxation moved far from the starting structure."]}, "run_times": {"this_property": ["r²SCAN single point with band energies, 9 runs (14 atoms, 192 k-points): from 10 s (bands at 320 k-points) to 58 s (bands at 1,296 k-points) on 16 vCPUs, summing to 3.5 min.", "BoltzTraP2, band interpolation and Boltzmann transport, 5 runs (14 atoms): from 5 s (8 bands, 42 irreducible k-points) to 16 s (9 bands, 1,296 irreducible k-points) on 4 vCPUs (AMD EPYC), summing to 46 s.", "Together these used 59 vCPU-minutes."]}}